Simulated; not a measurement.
{"formula": "Li2YNpTe4", "space_group": "P2/m", "property": "Bader charges", "method": {"name": "r²SCAN+rVV10, with Bader's analysis of the density", "program": "our DFT code", "known_error": "In our tests on over 100 crystals, our DFT code's and VASP's mean charges of an element differed by 0.01 e in the median, and by about 0.3 e at most, in perchlorates, where our DFT code's match a calculation with all the electrons."}, "notes": ["A Bader charge is not an oxidation state: in a salt it's usually smaller, and in an alloy it also counts how the atoms share the space.", "Our own script averages the atoms' charges, and gives any maximum of the density on a bond between two like atoms of a non-metal or metalloid to those atoms.", "The values leave out spin–orbit coupling.", "The remaining notes are on the crystal's structure and ground state.", "A partly filled 5f shell has several states in r²SCAN, and a calculation can end in one that is up to 0.1 eV per atom above the lowest, with another gap and another ranking of the magnetic orders.", "The ground state's moments on neptunium are the spins alone, without the orbital moments that spin–orbit coupling brings. The real moments on neptunium, and their order, may be quite different, or they may vanish.", "Spin–orbit coupling, which is left out, splits the 5f bands of neptunium, and may change the band gap markedly.", "With moments on an open 5f shell, the gap in r²SCAN+rVV10 was typically one to two thirds of HSE06's in our tests, both without spin–orbit coupling, which may narrow them.", "r²SCAN+rVV10 can choose the wrong magnetic order, or give one to a crystal that really has none."], "caution": "The crystal's structure or ground state is in some doubt; see the notes after the results.", "structure": {"cell": {"a": 7.468, "b": 4.38, "c": 7.582, "beta": 109.77}, "sites": [["Li", "1a", 0, 0, 0], ["Li", "1f", 0, 0.5, 0.5], ["Y", "1e", 0.5, 0.5, 0], ["Np", "1g", 0.5, 0, 0.5], ["Te", "2m", 0.2433, 0, 0.7534], ["Te", "2n", 0.2405, 0.5, 0.2413]], "relaxed_in": "r²SCAN+rVV10", "starting_structure": "a calculated one from the Alexandria database"}, "values": {"mean_charges_e": {"Li": 0.91, "Y": 1.86, "Np": 1.65, "Te": -1.33}, "mean_basin_volumes_Å3": {"Li": 4.3, "Y": 16.4, "Np": 23.3, "Te": 46.3}}, "ground_state": {"method": "r²SCAN+rVV10", "program": "our DFT code", "energy_above_hull_meV_per_atom": 11, "magnetic_order": "antiferromagnetic", "kind_of_order_is_decided_in_this_method": false}, "notes_on_the_results": {"notes": ["The remaining notes are on the crystal's structure and ground state.", "Its orders lie further apart than couplings of spins could put them, mostly by their fillings of the 5f orbitals, so the order is in doubt."]}, "run_times": {"this_property": ["Our DFT code, r²SCAN+rVV10 single point with Bader charges (16 atoms, 100 k-points, spin-polarised): 85 s on 16 vCPUs (Intel Xeon)."]}}